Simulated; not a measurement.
{"formula": "Ca2SiB2O7", "space_group": "P-42_1m", "property": "point defect", "of": {"defect": "Si on B's site"}, "method": {"name": "HSE06 supercell at one k-point, with the atoms held where r²SCAN left them after a search in PBEsol, and corrected for its size", "program": "VASP 6.6.1, with our DFT code for the band gap and the permittivities, and pydefect 0.10.1 for the correction"}, "notes": ["Charges from +1 to −3 were calculated, in a supercell of 96 atoms whose images lie 10.0 Å apart. There, at one mean-value k-point, away from Γ, VASP relaxed 20 defect structures with PBEsol, and then, with r²SCAN, the best at each charge that the defect held. A relaxation stops, often at its first step in the second functional, once it is predicted to gain under 4 meV more in the first or 8 meV in the second, and that gain is counted. One that runs out of steps may have up to 50 meV left. The size correction (after Kumagai and Oba) uses a static permittivity of 7.6 to 9.4 by axis.", "Only the nearest neighbours are listed, so longer bonds may be left out.", "The remaining notes are on the crystal's structure and ground state.", "The gap in r²SCAN is typically 20 to 30% too narrow, by our tests."], "caution": "Some of these results are doubtful; see the notes after them.", "structure": {"cell": {"a": 7.103, "c": 4.806}, "sites": [["Ca", "4e", 0.1604, 0.6604, 0.4895], ["Si", "2a", 0, 0, 0], ["B", "4e", 0.3671, 0.8671, 0.0381], ["O", "2c", 0, 0.5, 0.8413], ["O", "4e", 0.3559, 0.8559, 0.7513], ["O", "8f", 0.0788, 0.1763, 0.813]], "relaxed_in": "r²SCAN", "starting_structure": "a measured one from the Crystallography Open Database"}, "values": {"host_band_gap_eV": 7.72, "stable_charges": [1, -1, -3], "transition_levels": [{"charges": "+1/-1", "above_valence_band_eV": 5.51, "below_conduction_band_eV": 2.21}, {"charges": "-1/-3", "above_valence_band_eV": 6.5, "below_conduction_band_eV": 1.22}]}, "ground_state": {"method": "r²SCAN", "program": "our DFT code", "energy_above_hull_meV_per_atom": 0, "magnetic_order": "none"}, "notes_on_the_results": {"notes": ["VASP then ran HSE06 on five of the defect's structures and on the perfect cell, with the atoms held. Those are the states that were stable in r²SCAN or might become so, and the hybrid hasn't tested any other charge. The valence-band top is the perfect cell's highest level, moved by r²SCAN's step from its k-point to the true top, and the gap of 7.7 eV is HSE06's by our DFT code.", "As the Fermi level rises through the gap, the defect's charge goes from +1 to −1, then −3. (+1/−1) lies 5.51 eV above the valence-band top and 2.21 eV below the conduction-band bottom. It takes more than one electron at once (negative U), and there the charge 0 lies 0.90 eV higher. (−1/−3) lies 6.50 eV above the valence-band top and 1.22 eV below the conduction-band bottom. It takes more than one electron at once (negative U), and there the charge −2 lies 0.60 eV higher.", "Counting from the valence-band top, the study from r²SCAN's energies, in the same gap, has (+1/−1) at 5.50 eV; (−1/−3) at 6.49 eV.", "At a charge of +1, it has 4 O at 1.57 to 1.65 Å, where B had 4 O at 1.38 to 1.58 Å. At a charge of −1, it has 3 O at 1.60 to 1.75 Å, where B had 4 O at 1.38 to 1.58 Å (of which 1 O is now 2.66 Å away), and lies 0.3 Å off the site, and one O atom has moved 1.2 Å away from the defect's site. At a charge of −3, it has 2 O at 1.64 to 1.76 Å, where B had 4 O at 1.38 to 1.58 Å (of which 2 O are now 2.83 Å away), and lies 0.5 Å off the site, and 2 O atoms have moved 1.2 Å away from the defect's site.", "HSE06 often makes so wide a gap too narrow, by a few tenths of an eV or, in the widest, by over 2 eV, so levels may lie further from one edge or both than is given, and one just inside the true gap may be missed."], "on_the_method": {"known_error": "This sort of defect wasn't checked systematically, but donors' levels deeper than 0.1 eV were 0.3 eV from measured ones on average, and anion vacancies' 0.5 eV."}}, "run_times": {"this_property": ["Our DFT code, r²SCAN single point (24 atoms, 48 k-points): 16 s on 4 vCPUs (Intel Xeon).", "Our DFT code, HSE06 single point with band energies (24 atoms, 36 k-points, bands at 1 k-point): 24 s on 16 vCPUs (AMD EPYC).", "Our DFT code, r²SCAN single point with band energies (24 atoms, 108 k-points, bands at 4 k-points): 21 s on 4 vCPUs (Intel Xeon).", "Our DFT code, r²SCAN DFPT Γ-point phonons, permittivity and Born charges with their ground state (24 atoms, 48 k-points, further k-points of its own for the field's response): 52 s on 16 vCPUs (AMD EPYC).", "pydefect, finite-size charge corrections, 25 runs: 1 to 2 s each on 4 vCPUs (AMD EPYC), summing to 33 s.", "Its runs, timed or not, include those on the perfect crystal, and the semilocal search for the defect's structures."]}}